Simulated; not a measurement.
{"fragment": "SiH2CH3", "formula": "SiCH5", "covered_by": "Br*, 8 in the cell, or 6.5 a nm²", "face": "tetragonal MoSi₂(112)", "about": "Part of a network of reactions for the thermal atomic layer deposition of MoSi2 on itself. The slab was cut from the crystal at rev-vdW-DF2's lattice (a = 3.215, c = 7.867 Å), and is 8.3 Å thick, with its lowest 57% of atoms held and Si outermost. In rev-vdW-DF2 it had the lowest surface energy of 19 endings of 9 low-index faces that aren't polar, each in its smallest cell, at chemical potentials midway between those of the film's equilibria with its two neighbouring solids. In rev-vdW-DF2's tests of this slab with Cl, CO and an adatom, a finer k-mesh than the energies' moved an energy of adsorption by up to 0.02 eV (1.8%), a wider cell (where the site was the same) by 0.03 eV (2.3%), and more held layers by 0.09 eV (7.4%), where the percentages are of those energies' mean size. Its outer atoms shift off their symmetric places, in patterns that lie within 0.02 eV a cell of one another. The film is taken to be this form of the crystal, though it may grow in another, or be amorphous.", "method": "Plane-wave PAW DFT in our DFT code. rev-vdW-DF2 made the structures and vibrations, from starts that learned potentials proposed, and r²SCAN+rVV10, optB88-vdW and RPBE are single points on those structures. optB88-vdW is close kin to rev-vdW-DF2, so their agreement shows little. RPBE has no dispersion, so it binds large fragments too weakly, to the slab and to each other. A star marks what is adsorbed. Energies are electronic, with no zero-point energy unless they say so. PET-MAD ran with D3 dispersion. The slab is Mo24Si60, with its lowest 48 atoms held, in a cell of 1.24 nm² by 25 Å, with a dipole correction. Its k-mesh is 2×2 shifted for structures and 3×3 for energies, which are extrapolated from a Gaussian smearing of 0.2 eV. Each energy had a search for lower electronic states. rev-vdW-DF2's also tested for a magnet, and the other methods have spin only where it found one. In a bond or a structure the slab's atoms are marked (s) and the layer's (l), and z is from the slab's highest atom under the layer alone. Atoms count as bonded within 1.22 times the sum of their covalent radii plus 0.1 Å, and hollows of different stacking aren't told apart. Wavenumbers are with the slab held still, so by the reduced mass the stretch of a bond to one of its atoms is too low, by up to about half where that atom is much the lighter. The layer is held still too, so the stretch of a heavy atom's bond to one of its light atoms can be several times too low. The layer's copies are spectators, and whatever the equation names is added to them. Every structure has that same count, which stay whole on the slab but are arranged anew, and its energy is taken against the layer alone, as its own search arranged it, which needn't be the lowest way. What is added can squeeze the spectators into the rest of a small cell, which can cost more than on a wide face at this coverage. Only a metal atom that is added, bare or in a complex, may bond to spectators, and not if one of its ligands is their like. Any other bond to one counts as another species, and so as another step. Whether such a layer would form, or last at a process's temperature, isn't tested here.", "the_layer_alone_in_rev-vdW-DF2": {"copies_by_their_bonds": {"Br to 1 Si": 6, "Br to 1 Mo and 1 Si": 2}, "it_rebuilds_the_face": "It moves atoms of the slab by up to about 0.9 Å."}, "known_errors": ["Against 9 binding energies of H, O and small molecules on Ru, Rh and Ir, derived from measurements, the mean absolute error was 0.33 eV (29% of the mean size) in rev-vdW-DF2, 0.49 (43%) in r²SCAN+rVV10, 0.33 (29%) in optB88-vdW and 0.29 (25%) in RPBE. In rev-vdW-DF2, all of them were too strong. RPBE's error is mostly that of NH₃ and two alkanes, which it binds too weakly or not at all. In rev-vdW-DF2, 7 differences between them of over 0.2 eV (0.61 on average) were 25% off, and 100% had the right sign. So rev-vdW-DF2 missed our pass mark (0.2 eV and 25%, with differences under 50% off and 85% right in sign). Trends between faces are barely tested. No measured case had a halogen, a precursor or a large ligand, or was on Mo or a compound.", "That check is of clean faces. Among spectators only two values were checked, water's binding among O on Ru and CO's barrier to burning among O on Rh (with 0.44 of a layer, against the measured 0.5), and the mean absolute error was 0.18 eV (20% of the mean size) in rev-vdW-DF2, 0.33 (37%) in r²SCAN+rVV10, 0.18 (21%) in optB88-vdW and 0.27 (30%) in RPBE. These are too few for a pass.", "A lower arrangement may exist. A fragment that is no step's reactant has seldom had such a start.", "Of 161 random states and tops on covered faces, a search twice as long from another seed found one lower by over 0.1 eV for 29 (18%), by 1.12 eV at most, and only a higher one for 25. It found one for 1 of the 2 that had none.", "In 14 random cases with no spin in the narrower cells, VASP's r²SCAN+rVV10 gave the saddles' heights over their two ends within 0.008 eV of this program's on average (1.0% of their mean size), and 0.04 eV at worst."], "search": "The learned potential PET-MAD relaxed 124 starts, and then 64 changes to the lowest. Some were set aside, as it bonded to a spectator (25 starts); a spectator rose out of contact with the slab (5 starts); one of the slab's atoms left its site (2 starts); it broke up (1 start). Another learned potential relaxed the lowest again. DFT relaxed 5 of the proposed structures.", "reaction": "CH4(g) + SiH4(g) → SiH2CH3* + 1.5 H2(g)", "its_energy_eV": {"covered": {"rev-vdW-DF2": 0.1, "r²SCAN+rVV10": 0.07, "optB88-vdW": 0.04, "RPBE": 1.28, "range": "1.24 eV, 333% of their mean size (0.06 eV without RPBE)", "signs": "agree"}, "clean": {"rev-vdW-DF2": -0.62, "r²SCAN+rVV10": -0.67, "optB88-vdW": -0.66, "RPBE": -0.16}}, "rise_from_the_clean_face_eV": {"rev-vdW-DF2": 0.73, "r²SCAN+rVV10": 0.74, "optB88-vdW": 0.7, "RPBE": 1.44, "range": "0.74 eV, 82% of their mean size (0.04 eV without RPBE)", "signs": "agree"}, "in_rev-vdW-DF2": {"bonded": "Si to 1 Si", "bonded_on_the_clean_face": "Si to 1 Si", "bonds_to_the_slab_Å": {"Si5–Si(s)": [2.37]}, "own_bonds_Å": {"C1–H2": 1.1, "C1–H3": 1.1, "C1–H4": 1.1, "C1–Si5": 1.88, "Si5–H6": 1.5, "Si5–H7": 1.49}, "bader_charge_e": 0.22, "bader_charges_e": {"C1": -0.72, "H2": 0.02, "H3": 0.03, "H4": 0.02, "Si5": 2.15, "H6": -0.64, "H7": -0.65}, "work_function_eV": {"the_layer_alone": 5.46, "with_it": 5.08}, "wavenumbers_cm-1": "62 97 141 154 179 268 425 581 645 684 825 857 892 1231 1398 1403 2110 2158 2948 3022 3041", "to_the_nearest_spectators_Å": ["H7–Br(l) 3.04", "H4–Br(l) 3.22", "H6–Br(l) 3.72"], "structure_Å": "C1 0.00 0.00 3.10; H2 0.52 0.14 4.06; H3 -1.08 -0.02 3.28; H4 0.23 0.87 2.46; Si5 0.57 -1.60 2.31; H6 2.07 -1.66 2.25; H7 0.07 -2.79 3.06; Si(s) 0.10 -1.73 -0.01; Br(l) -1.79 -5.11 2.42; Br(l) -2.33 2.38 1.23; Br(l) 5.79 -1.79 2.22"}, "notes_on_the_results": {"doubts": ["SiH2CH3*, with the layer, moves an atom of the slab by about 1.09 Å, so it doesn't simply lie on the face as that was cut."]}, "run_times": ["a search for a fragment's layers with the learned potential PET-MAD (102 atoms): 2,178 s on 16 vCPUs (AMD EPYC).", "anneals by molecular dynamics, and relaxations with a learned potential, and not DFT (92 atoms): 84 s on one shared H100.", "relaxations with a learned potential, and not DFT, 2 runs (92 to 99 atoms): 1 to 2 s each on one shared H100.", "rev-vdW-DF2 relaxation of a slab in our DFT code, 10 runs (92 to 99 atoms): 54 to 234 s each on 16 vCPUs (AMD EPYC, Intel Xeon).", "rev-vdW-DF2 single point on a slab in our DFT code, with a search for lower electronic states, 4 runs (92 to 99 atoms): 25 to 294 s each on 16 vCPUs (AMD EPYC).", "a search for a fragment's poses with the learned potential PET-MAD (91 atoms): 334 s on 16 vCPUs (AMD EPYC).", "a search for a fragment's poses among spectators with the learned potential PET-MAD (99 atoms): 529 s on 16 vCPUs (AMD EPYC).", "r²SCAN+rVV10 single point on a slab in our DFT code, with a search for lower electronic states, 2 runs (92 to 99 atoms): 128 to 139 s each on 16 vCPUs (AMD EPYC).", "optB88-vdW single point on a slab in our DFT code, with a search for lower electronic states, 2 runs (92 to 99 atoms): 48 to 49 s each on 16 vCPUs (AMD EPYC).", "RPBE single point on a slab in our DFT code, with a search for lower electronic states, 2 runs (92 to 99 atoms): 35 to 37 s each on 16 vCPUs (AMD EPYC).", "rev-vdW-DF2 force constants of an adsorbate by finite differences in our DFT code, 2 runs (99 atoms): 222 to 291 s each on 16 vCPUs (AMD EPYC)."]}